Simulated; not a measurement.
{"material": "amorphous Ge₄₆Sb₁₆Se₃₈", "family": "selector and phase-change alloys", "design": {"base": "Ge", "second": "Se", "second_percent": 38, "third": "Sb", "third_percent": 16, "fourth": null, "fourth_percent": 0}, "nominal_atomic_percent": {"Ge": 46.0, "Sb": 16.0, "Se": 38.0}, "method": "One cell of this glass, which learned potentials quenched from the melt and DFT then relaxed. One cell's values scatter about the glass's. The melts were cooled under a load, which was chosen to bring six trial glasses near their measured densities. So fast a quench leaves more disorder than a real glass has, and the composition may really crystallise or unmix. VASP then calculated the cells in r²SCAN+rVV10 at one k-point, without spin. A cell counts as relaxed if no force is over 0.15 eV/Å. A learned potential proposes how the ions follow a strain or a field, and directions in which it slides are pinned. That can leave one cell's modulus a fifth too high. The moduli are Voigt's averages, an upper bound. Neighbours are counted within 0.4 Å of the sum of their covalent radii but not across four-membered rings, and their means are over the atoms. The mean bond length averages each kind of bond's median. The formation energy is from the elements' crystals and molecules, whose runs had their own cutoff and k-meshes, with no correction. The electrons' responses are plain r²SCAN's. The spectrum is of independent electrons on a finer mesh, with the empty bands raised by HSE06's shift. Tauc's line is fitted where α is 100,000 to 400,000 per cm. The index is at 1550 nm, from that spectrum alone. The index leaves out the defects' absorption, below the Tauc gap or under 0.25 eV in r²SCAN. A nearly gapless cell's index can be a fifth from the others'.", "check_against_measurements": {"summary": "Against measurements on chalcogenide films and glasses, this method's mean error, and its root-mean-square error in a change, were: density 3% low and 4% (32 cases, and 1 with no value); Young's modulus 14% low and 20% (32 cases); index 7% high and 11% (18 cases); dielectric constant κ 4% high and 24% (8 cases, and 2 with no value); Tauc gap 22% low and 29% (27 cases). Over amorphous materials of all sorts, they were 1% high and 2% for 50 bond lengths, and 1% high and 13% for 53 coordination numbers. Between like materials the Tauc gap did no better than predicting no change. There were too few cases to judge dielectric constant κ. No formation energy or thermal conductivity was compared.", "properties": {"density": {"bar": "met", "least_change_taken_as_resolved": "10%"}, "Young's modulus": {"bar": "missed, with an error in a change of 20%, against a bar of 13% and 44% for predicting no change", "least_change_taken_as_resolved": "22%"}, "refractive index": {"bar": "missed, with an error in a change of 11%, against a bar of 3.5% and 22% for predicting no change", "least_change_taken_as_resolved": "13%"}, "mean bond length": {"bar": "missed, with an error in a change of 2.7% among films, against a bar of 2% and 22% for predicting no change", "least_change_taken_as_resolved": "4%"}, "mean coordination number": {"bar": "missed, with an error in a change of 13% (15% among films), against a bar of 10% and 69% for predicting no change", "least_change_taken_as_resolved": "17%"}}, "failed": {"Tauc gap, between like materials": "an error in a change of 29%, against a bar of 9% and 24% for predicting no change"}}, "atoms_in_the_cell": {"Ge": 46, "Sb": 16, "Se": 38}, "density_g_per_cm3": 4.998, "youngs_modulus_gpa": 33.733, "mean_coordination": 3.1, "mean_bond_length_angstrom": 2.519, "formation_energy_ev_per_atom": -0.046, "refractive_index": 3.984, "tauc_gap_ev": 0.643, "bulk_modulus_gpa": 24.491, "shear_modulus_gpa": 13.276, "hse06_gap_between_levels_at_gamma_ev": 0.72, "failures": ["It gave no response to a field. The electrons didn't reach self-consistency."], "structure_from_the_learned_potential": {"cubic_cell_side_angstrom": 14.014, "positions_angstrom": {"Ge": [[13.628, 9.885, 4.603], [2.222, 7.345, 0.005], [7.452, 13.28, 2.406], [2.204, 7.801, 9.701], [11.983, 2.893, 3.415], [8.184, 13.674, 6.702], [11.232, 11.744, 2.942], [10.532, 10.995, 6.87], [11.962, 11.363, 13.392], [3.914, 1.205, 2.465], [6.825, 2.421, 5.352], [0.742, 6.449, 1.801], [1.243, 3.755, 4.439], [4.262, 7.537, 11.08], [13.111, 11.035, 9.764], [2.696, 11.217, 11.176], [9.802, 1.566, 10.754], [6.23, 11.24, 12.553], [9.421, 9.694, 10.477], [6.883, 7.617, 2.416], [4.782, 12.969, 13.62], [0.611, 0.625, 8.921], [7.94, 10.346, 0.106], [3.299, 11.63, 5.206], [8.214, 1.347, 3.585], [8.405, 10.472, 5.472], [6.251, 0.887, 13.598], [12.544, 6.959, 12.869], [0.878, 9.629, 10.725], [8.289, 4.958, 3.444], [10.032, 9.883, 12.834], [0.151, 12.313, 7.924], [1.527, 2.298, 1.021], [9.628, 3.057, 2.383], [2.361, 11.275, 7.486], [4.376, 9.744, 12.147], [1.875, 1.097, 11.136], [3.599, 0.534, 6.324], [2.424, 4.267, 11.453], [8.947, 2.698, 13.896], [9.629, 5.67, 11.032], [0.42, 8.499, 12.835], [8.432, 7.52, 9.928], [13.744, 10.1, 0.56], [7.851, 11.074, 9.172], [6.851, 4.199, 11.291]], "Sb": [[3.134, 4.328, 7.737], [11.366, 9.211, 8.737], [4.064, 5.689, 12.989], [3.803, 9.359, 0.706], [2.14, 9.516, 3.934], [7.088, 8.179, 5.872], [5.584, 9.376, 8.025], [2.145, 13.134, 12.981], [11.247, 2.624, 7.189], [5.967, 6.778, 9.214], [11.456, 6.271, 5.627], [2.875, 8.631, 7.274], [1.053, 5.383, 9.457], [12.62, 12.232, 5.608], [1.828, 11.279, 1.67], [8.664, 10.902, 2.785]], "Se": [[8.302, 13.788, 0.218], [0.704, 2.852, 12.469], [13.007, 5.048, 3.768], [8.448, 5.116, 13.06], [13.184, 5.246, 0.304], [12.551, 1.84, 9.329], [4.478, 2.413, 4.757], [2.276, 5.622, 5.679], [3.777, 2.459, 10.594], [5.692, 2.502, 1.181], [8.9, 3.844, 9.665], [3.59, 12.36, 9.25], [1.714, 2.061, 7.225], [5.65, 9.149, 3.697], [13.318, 8.009, 6.105], [10.565, 7.822, 13.881], [11.981, 5.865, 10.829], [2.241, 4.457, 2.135], [6.957, 8.132, 0.111], [9.235, 7.363, 7.668], [12.682, 12.652, 11.512], [6.113, 5.395, 2.495], [2.085, 13.645, 4.576], [9.756, 0.253, 5.049], [12.308, 9.448, 2.507], [7.131, 1.753, 11.536], [5.026, 12.837, 2.088], [6.906, 12.619, 10.759], [10.989, 2.276, 12.724], [12.395, 4.929, 7.581], [6.967, 1.476, 7.556], [6.647, 12.095, 5.913], [11.484, 13.058, 0.921], [7.827, 4.529, 5.785], [9.672, 12.771, 8.367], [9.122, 7.227, 3.242], [13.341, 1.679, 1.859], [12.824, 1.72, 5.354]]}}, "structure_relaxed_by_dft": {"cubic_cell_side_angstrom": 14.017, "positions_angstrom": {"Ge": [[13.619, 9.803, 4.656], [2.183, 7.339, 0.103], [7.465, 13.266, 2.333], [2.172, 7.842, 9.673], [12.048, 2.83, 3.482], [8.281, 13.624, 6.641], [11.173, 11.571, 3.027], [10.539, 10.945, 6.898], [11.918, 11.424, 13.472], [3.892, 1.295, 2.436], [6.903, 2.377, 5.311], [0.672, 6.452, 1.912], [1.296, 3.704, 4.42], [4.204, 7.597, 11.096], [13.072, 11.079, 9.804], [2.653, 11.265, 11.216], [9.698, 1.551, 10.717], [6.141, 11.282, 12.526], [9.46, 9.729, 10.5], [6.926, 7.58, 2.364], [4.752, 13.079, 13.577], [0.649, 0.635, 8.927], [7.78, 10.316, 0.103], [3.394, 11.791, 5.146], [8.25, 1.321, 3.499], [8.447, 10.386, 5.48], [6.325, 0.907, 13.559], [12.53, 7.017, 12.909], [0.851, 9.673, 10.745], [8.337, 4.909, 3.414], [9.965, 9.972, 12.91], [0.138, 12.342, 7.93], [1.58, 2.335, 0.969], [9.716, 3.053, 2.337], [2.339, 11.348, 7.412], [4.301, 9.773, 12.219], [1.859, 1.133, 11.162], [3.585, 0.585, 6.247], [2.388, 4.337, 11.458], [8.994, 2.686, 13.892], [9.636, 5.707, 11.033], [0.443, 8.504, 12.867], [8.427, 7.558, 9.959], [13.696, 10.099, 0.567], [7.887, 11.033, 9.108], [6.846, 4.252, 11.302]], "Sb": [[3.225, 4.297, 7.751], [11.444, 9.199, 8.772], [4.027, 5.761, 12.998], [3.708, 9.435, 0.784], [2.151, 9.587, 3.993], [7.075, 8.108, 5.845], [5.547, 9.387, 7.949], [2.094, 13.179, 13.032], [11.232, 2.47, 7.226], [5.949, 6.831, 9.264], [11.422, 6.237, 5.68], [2.78, 8.713, 7.228], [1.099, 5.424, 9.403], [12.587, 12.16, 5.603], [1.712, 11.341, 1.678], [8.594, 10.845, 2.753]], "Se": [[8.32, 13.677, 0.136], [0.66, 2.911, 12.442], [13.032, 5.001, 3.852], [8.506, 5.097, 13.08], [13.119, 5.276, 0.35], [12.582, 1.787, 9.366], [4.558, 2.481, 4.726], [2.429, 5.538, 5.63], [3.771, 2.497, 10.648], [5.806, 2.505, 1.181], [8.879, 3.907, 9.647], [3.506, 12.415, 9.268], [1.692, 2.127, 7.2], [5.734, 9.16, 3.665], [13.417, 7.876, 6.114], [10.532, 7.876, 13.908], [11.983, 5.988, 10.822], [2.276, 4.461, 2.133], [6.874, 8.057, 0.052], [9.206, 7.296, 7.697], [12.582, 12.731, 11.56], [6.118, 5.379, 2.591], [2.038, 13.767, 4.493], [9.819, 0.198, 4.942], [12.336, 9.314, 2.516], [7.098, 1.758, 11.464], [4.999, 12.892, 2.036], [6.868, 12.579, 10.682], [10.976, 2.152, 12.662], [12.249, 4.822, 7.637], [7.04, 1.421, 7.507], [6.708, 12.071, 5.871], [11.567, 13.053, 1.157], [7.998, 4.438, 5.774], [9.74, 12.794, 8.362], [9.173, 7.179, 3.187], [13.433, 1.69, 1.873], [12.898, 1.635, 5.446]]}}, "run_times": ["melt and quench on a learned NEP in LAMMPS, and an anneal on PET-MAD-S 1.6, 6 runs (100 atoms): 921 to 1,628 s each on 4 vCPUs (AMD EPYC).", "r²SCAN+rVV10 relaxation in VASP, 6 runs (100 atoms): 739 to 1,120 s each on 16 vCPUs (AMD EPYC, Intel Xeon).", "r²SCAN response to a field in VASP, with no result, 2 runs: 130 to 5,190 s each on 16 vCPUs (AMD EPYC, Intel Xeon).", "r²SCAN+rVV10 elastic constants in VASP, 6 runs (100 atoms): 582 to 936 s each on 16 vCPUs (AMD EPYC, Intel Xeon).", "HSE06 levels in VASP, 4 runs (100 atoms): 95 to 155 s each on 16 vCPUs (AMD EPYC, Intel Xeon).", "r²SCAN optical spectrum in VASP, 4 runs (100 atoms): 285 to 610 s each on 16 vCPUs (AMD EPYC, Intel Xeon).", "r²SCAN response to a field in VASP, 2 runs (100 atoms): 1,699 to 2,162 s each on 16 vCPUs (AMD EPYC, Intel Xeon).", "r²SCAN+rVV10 force constants in VASP, 2 runs (100 atoms): 472 to 513 s each on 16 vCPUs (AMD EPYC)."]}